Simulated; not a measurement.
{"formula": "CaMgPtGa", "space_group": "C2/m", "property": "Bader charges", "method": {"name": "r²SCAN, with Bader's analysis of the density", "program": "our DFT code", "known_error": "In our tests on over 100 crystals, our DFT code's and VASP's mean charges of an element differed by 0.01 e in the median, and by about 0.3 e at most, in perchlorates, where our DFT code's match a calculation with all the electrons."}, "notes": ["A Bader charge is not an oxidation state: in a salt it's usually smaller, and in an alloy it also counts how the atoms share the space.", "Our own script averages the atoms' charges, and gives any maximum of the density on a bond between two like atoms of a non-metal or metalloid to those atoms.", "Electrons between the atoms, as in an electride, count as an atom's unless the density has a maximum there.", "The values leave out spin–orbit coupling."], "structure": {"cell": {"a": 10.375, "b": 4.279, "c": 7.569, "beta": 92.5}, "sites": [["Ca", "4i", 0.064, 0, 0.2758], ["Mg", "4i", 0.3395, 0, 0.0589], ["Pt", "4i", 0.221, 0, 0.7259], ["Ga", "4i", 0.3529, 0, 0.4389]], "relaxed_in": "r²SCAN", "starting_structure": "a calculated one from the Open Quantum Materials Database"}, "values": {"mean_charges_e": {"Ca": 1.37, "Mg": 1.17, "Pt": -2.5, "Ga": -0.04}, "mean_basin_volumes_Å3": {"Ca": 14.5, "Mg": 12.2, "Pt": 37.3, "Ga": 20.0}}, "ground_state": {"method": "r²SCAN", "program": "our DFT code", "energy_above_hull_meV_per_atom": 31, "magnetic_order": "none"}, "run_times": {"this_property": ["Our DFT code, r²SCAN single point with Bader charges (8 atoms, 576 k-points): 15 s on 16 vCPUs (AMD EPYC)."]}}